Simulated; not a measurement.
{"formula": "NiRh4ZnAl2", "space_group": "P4/mmm", "property": "magnetic ground state among collinear orders", "method": {"name": "r²SCAN", "program": "dft", "known_error": "On metals of V to Ni other than oxides and halides in our tests, it told rightly whether a magnet has a net moment or is an antiferromagnet in 82 of 96, made strong magnets' net moments 14% too large on average, and gave moments to 13 of 22 that have no magnetic order. Its competing phases and elements may have used any of our builds. Put on one zero, their energies agreed within 0.13 meV per atom in nine of ten, but about one magnetic run in fifty ended in another state."}, "notes": ["The moments are spins alone, and a site's is that within a sphere whose radius is about 0.4 of its atom's shortest bond.", "Moments that are too large can reverse the polarisation's sign, as they do in iron.", "In our tests r²SCAN made most magnetic metals' net moments too large, a few by over half. A weak moment can be several times too large, and even a large one may not be real."], "caution": "Some of these results are doubtful; see the notes after them.", "structure": {"cell": {"a": 4.194, "c": 5.934}, "sites": [["Ni", "1a", 0, 0, 0], ["Rh", "4i", 0, 0.5, 0.2465], ["Zn", "1d", 0.5, 0.5, 0.5], ["Al", "1b", 0, 0, 0.5], ["Al", "1c", 0.5, 0.5, 0]], "relaxed_in": "r²SCAN", "starting_structure": "a calculated one from the Open Quantum Materials Database"}, "values": {"magnetic_order": "ferromagnetic", "kind_of_order_is_decided_in_this_method": true, "net_moment_μB_per_formula_unit": 2.27, "magnetisation_T": 0.25, "site_moments_μB": {"Ni": 1.18, "Rh": 0.32}, "spin_polarisation_at_fermi_level_percent": -31, "list_of_orders": [{"order": "parallel spins", "energy_meV_per_magnetic_atom": 0}, {"order": "spins opposed in none of the Ni–Ni pairs at 4.19 Å and 1/6 at 5.93 Å", "energy_meV_per_magnetic_atom": 29}, {"order": "spins opposed in none of the Ni–Ni pairs at 4.19 Å and 1/3 at 5.93 Å", "energy_meV_per_magnetic_atom": 50}, {"order": "spins opposed in all of the Ni–Ni pairs at 4.19 Å and none at 5.93 Å", "energy_meV_per_magnetic_atom": 69}]}, "ground_state": {"method": "r²SCAN", "program": "dft", "energy_above_hull_meV_per_atom": 24}, "notes_on_the_results": {"notes": ["By their coarse meshes of k-points, the list's energies can be several meV off.", "The polarisation is averaged over about 0.1 eV, and is negative since it favours the minority spin.", "This is the lowest state found from nine collinear starts. The list's distances and energies, per Ni, are from rougher runs with fewer k-points, on the structure relaxed from parallel spins. With the two compared states relaxed and with the full k-points, the best other state of short period (spins opposed in none of the pairs at 4.19 Å and 1/3 at 5.93 Å) lies 40 meV per Ni higher. An order that turns over less often, as with two layers up and two down, or unevenly, as with one spin in four, lies closer to parallel spins, at +29 meV per Ni in the rougher runs, but isn't counted as the best other state. The list leaves out further states, from +81 up."]}}